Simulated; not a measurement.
{"series": "Loss of an alkene from OtBu in MH(OtBu), in the gas", "what_changes": "the central atom, M", "about": "These values are gathered from the members' own records, and the series may have further members that aren't given here. A pair of members is compared in the methods that have both. The methods disagree on it if two put it in opposite orders, each by more than any stated margin, and it's otherwise too close to tell if one is within that margin. Signs are counted likewise. A percentage is null where the mean size is within the margin. Agreement between methods doesn't show that they're right.", "quantities": [{"quantity": "the reaction's enthalpy at 298 K, in kJ/mol", "methods_and_checks": ["Single points, in Gaussian bases, on PBE0-D3(BJ) structures, with shared vibrational and spin–orbit terms. CCSD(T) is in a triple-zeta basis, with MP2's correction to quadruple zeta. A member may never have been made. The check that follows covers only the members that are marked as within it. On 16 measured enthalpies of reductive elimination (of H2, CH4, SiH4 or a halogen, mostly from groups 13 and 14), ωB97M-V is off by a mean of 11 kJ/mol (3.7%), and passes the marks that were set beforehand."], "members": [{"member": "ZnH(OtBu)", "ωB97M-V": 55.9, "PBE0-D3(BJ)": 60.9, "r²SCAN-D4": 60.1, "ωB97M(2)": 60.9, "CCSD(T)": 63.0}, {"member": "SeH(OtBu)", "ωB97M-V": 70.4, "PBE0-D3(BJ)": 75.3, "r²SCAN-D4": 74.6, "ωB97M(2)": 75.0, "CCSD(T)": 71.5}, {"member": "TeH(OtBu)", "ωB97M-V": 66.4, "PBE0-D3(BJ)": 71.9, "r²SCAN-D4": 69.6, "ωB97M(2)": 71.1, "CCSD(T)": 68.0}], "agreement": {"margin": 4.0, "all methods": {"on_each_member's_sign": {"agree": 3, "disagree": 0}, "on_each_pair's_order": {"agree": 2, "disagree": 0, "too_close_to_tell": 1}}, "PBE0-D3(BJ) against ωB97M-V": {"on_each_member's_sign": {"agree": 3, "disagree": 0}, "on_each_pair's_order": {"agree": 2, "disagree": 0, "too_close_to_tell": 1}, "mean_difference": 5.13, "mean_absolute_difference_as_percent_of_the_mean_size": 8.0, "mean_absolute_difference_in_changes_between_members_as_percent_of_their_mean_size": 4.1}, "r²SCAN-D4 against ωB97M-V": {"on_each_member's_sign": {"agree": 3, "disagree": 0}, "on_each_pair's_order": {"agree": 2, "disagree": 0, "too_close_to_tell": 1}, "mean_difference": 3.87, "mean_absolute_difference_as_percent_of_the_mean_size": 6.0, "mean_absolute_difference_in_changes_between_members_as_percent_of_their_mean_size": 6.9}, "ωB97M(2) against ωB97M-V": {"on_each_member's_sign": {"agree": 3, "disagree": 0}, "on_each_pair's_order": {"agree": 2, "disagree": 0, "too_close_to_tell": 1}, "mean_difference": 4.77, "mean_absolute_difference_as_percent_of_the_mean_size": 7.4, "mean_absolute_difference_in_changes_between_members_as_percent_of_their_mean_size": 2.8}, "CCSD(T) against ωB97M-V": {"on_each_member's_sign": {"agree": 3, "disagree": 0}, "on_each_pair's_order": {"agree": 2, "disagree": 0, "too_close_to_tell": 1}, "mean_difference": 3.27, "mean_absolute_difference_as_percent_of_the_mean_size": 5.1, "mean_absolute_difference_in_changes_between_members_as_percent_of_their_mean_size": 41.4}}}, {"quantity": "the saddle point's enthalpy over the separate reactants at 298 K, in kJ/mol", "methods_and_checks": ["Single points, in Gaussian bases, on PBE0-D3(BJ) structures, with shared vibrational and spin–orbit terms. CCSD(T) is in a triple-zeta basis, with MP2's correction to quadruple zeta. A member may never have been made. The check that follows covers only the members that are marked as within it. A check on 9 measured activation energies (of β-hydride elimination from alkyls of B, Al and Ga, and of the decay of SiH4, Si2H6 and GeH4) missed its marks, as only 5 gave a saddle in PBE0. With ωB97M-V added for such saddles, 9 of the same cases give one, and ωB97M-V is off by a mean of 10 kJ/mol (6.3%), and most on Si2H6, whose saddle lies under its products. Its changes between like molecules are 83% off, and too few are clear for a verdict."], "members": [{"member": "ZnH(OtBu)", "ωB97M-V": 251.6, "PBE0-D3(BJ)": 243.4, "r²SCAN-D4": 228.1, "ωB97M(2)": 250.8, "CCSD(T)": 256.9}, {"member": "SeH(OtBu)", "ωB97M-V": 225.8, "PBE0-D3(BJ)": 207.6, "r²SCAN-D4": 186.0, "ωB97M(2)": 226.0, "CCSD(T)": 227.8}, {"member": "TeH(OtBu)", "ωB97M-V": 226.1, "PBE0-D3(BJ)": 209.5, "r²SCAN-D4": 188.4, "ωB97M(2)": 224.8, "CCSD(T)": 227.2}], "agreement": {"margin": 4.0, "all methods": {"on_each_member's_sign": {"agree": 3, "disagree": 0}, "on_each_pair's_order": {"agree": 2, "disagree": 0, "too_close_to_tell": 1}}, "PBE0-D3(BJ) against ωB97M-V": {"on_each_member's_sign": {"agree": 3, "disagree": 0}, "on_each_pair's_order": {"agree": 2, "disagree": 0, "too_close_to_tell": 1}, "mean_difference": -14.3, "mean_absolute_difference_as_percent_of_the_mean_size": 6.1, "mean_absolute_difference_in_changes_between_members_as_percent_of_their_mean_size": 38.8}, "r²SCAN-D4 against ωB97M-V": {"on_each_member's_sign": {"agree": 3, "disagree": 0}, "on_each_pair's_order": {"agree": 2, "disagree": 0, "too_close_to_tell": 1}, "mean_difference": -33.7, "mean_absolute_difference_as_percent_of_the_mean_size": 14.4, "mean_absolute_difference_in_changes_between_members_as_percent_of_their_mean_size": 63.2}, "ωB97M(2) against ωB97M-V": {"on_each_member's_sign": {"agree": 3, "disagree": 0}, "on_each_pair's_order": {"agree": 2, "disagree": 0, "too_close_to_tell": 1}, "mean_difference": -0.633, "mean_absolute_difference_as_percent_of_the_mean_size": 0.3, "mean_absolute_difference_in_changes_between_members_as_percent_of_their_mean_size": 5.8}, "CCSD(T) against ωB97M-V": {"on_each_member's_sign": {"agree": 3, "disagree": 0}, "on_each_pair's_order": {"agree": 2, "disagree": 0, "too_close_to_tell": 1}, "mean_difference": 2.8, "mean_absolute_difference_as_percent_of_the_mean_size": 1.2, "mean_absolute_difference_in_changes_between_members_as_percent_of_their_mean_size": 16.3}}}]}